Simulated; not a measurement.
{"film": "amorphous Ga–Zn oxide (Ga:Zn = 1:5)", "defect": "one H in an oxygen vacancy", "method": "Plane-wave PAW DFT in VASP 6.6.1, with the potentials In_d, Ga_d_GW, Zn, O and H, at 450 eV, in a periodic amorphous cell of about 72 metal atoms, made self-consistent at the one k-point (¼, ¼, ¼). Each run begins with a rough one in PBEsol, which in a charged cell gives a BRMIX warning, as it starts from neutral atoms. Every run is a single point at a structure that r²SCAN relaxed in our DFT code, in a cell that a learned potential had quenched. A defect's structure is a minimum from a search about one site. It needn't be the lowest there, nor its charge the stable one. The cell has one defect for about 100 O, and a uniform background cancels any charge. Its O are matched to the perfect film's by the least movement, which also names any vacant site, and a distance from the defect is from the nearest of that site and its H. r²SCAN and LAK are meta-GGAs, and HSE06 is a screened hybrid. A quadrupole coupling, as NMR sees it, is C_Q = eQV_zz/h, where V_zz is the largest principal value in size of the electric field gradient at the nucleus, with the atoms at rest and no spin. η is that tensor's asymmetry, from 0 to 1, and near 1 the sign of C_Q means little. Q is 2.85783 for ²H, −25.58 for ¹⁷O, 772 for ¹¹⁵In, 107 for ⁷¹Ga and 122 for ⁶⁷Zn, in mb (Pyykkö, Mol. Phys. 116, 1328, 2018), the last good to 8%. The cores are frozen, so their polarisation is left out. The atoms described are any H, any hydroxyl's O, the nearest metal to any H on metal and, where electrons are trapped, the nearby metal or pair of metals whose spheres gain most s electrons in r²SCAN. Beside an H, those must also match the metals that hold the electrons in our DFT code. If that leaves no O or no metal, the most changed one is added, which is that within 4 Å whose 1s level the defect moves most, up or down. In, Ga and Zn count as bonded to O within 2.65, 2.35 and 2.5 Å, and to H within 2.45, 2.2 and 2.25, and H to O within 1.3.", "film's_making": "The film is modelled by 7 cubic, periodic and stoichiometric cells of 150 atoms, with no surface and no hydrogen of their own. A learned potential cooled each from a melt, at 30 K/ps from 1,900 to 700 K, at no pressure. Most compositions were cooled more slowly, but those like this one then tend to crystallise. 1 more of this film's cells was dropped for beginning to crystallise. r²SCAN relaxed the cells to zero pressure, though a cube keeps a shear stress of about 1 GPa, and aged them: it put a vacancy (neutral, and +2) or a proton at each O, or a hydride beside each metal atom, relaxed, undid that and relaxed again, and kept any form that was over 0.04 eV lower with no O–O or metal–metal bond. A wider search can still find lower ones. A sputtered or ALD film isn't made so, and its structure may differ.", "known_errors": "Against PySCF's r²SCAN with all electrons in 11 small molecules, the gradients at In, Ga and Zn were on average 10 to 12% too small with the usual potentials, and 2 to 4% with semicore ones, which free the next s and p shells. With either they were about 4% too small at O, and 3% too large at H. In four cells of amorphous InGaZnO₄, semicore potentials raised In's by 10%, Ga's by 9% and Zn's by 4%. No value here is corrected for that. In five defects' cells with the usual potentials, a cutoff of 600 eV or four k-points moved an element's in r²SCAN by under 1% on average. No larger cell was tried, and no second code has repeated a film.", "lab_check": "Against seven measured couplings of Zn, Ga and O in crystalline oxides and hydroxides, r²SCAN's median miss was 20%, which misses our bar of 15%, LAK's 20% and HSE06's 18%. r²SCAN's were 20 to 26% too small at three Ga, 43% at the one Zn, and up to 17% too large at three O. With semicore potentials, which we tried afterwards, its median miss was 18%. We found none at In or H, or in a film.", "series": "Quadrupole couplings: single H atoms in oxygen vacancies in amorphous Ga–Zn oxide (Ga:Zn = 1:5)", "cell": {"name": "cell 1, site 76", "atoms_with_no_defect": "Ga12 Zn60 O78", "side_Å": 12.43, "film's_density_g/cm³": 5.27}, "charge": "+1", "hydrogen_is": "H on metal", "metals_about_the_vacant_site_in_the_perfect_film": "Zn4", "atoms_within_4_Å_of_the_defect_or_described_below,_by_their_numbers_in_this_cell,_xyz_in_Å": "the vacant site: 0.35 -0.03 -0.33; H 149: 0.00 0.00 0.00; Zn 66: -0.78 -0.62 1.29; Zn 45: -0.92 -0.37 -1.35; O 131: 0.43 -1.61 -2.20; Zn 21: 2.14 -1.79 -1.34; Zn 30: -0.01 2.44 -1.46; O 74: -0.27 2.75 0.46; O 144: 2.88 -0.99 0.42; O 116: -1.76 1.43 -1.73; O 87: -0.84 0.85 2.64; O 123: 0.51 -1.87 2.21; Ga 11: 0.33 2.14 2.03; O 101: -2.04 -1.98 -1.27; O 111: -2.50 -1.31 1.64; Zn 16: -2.85 1.72 -0.13; O 146: 1.88 1.24 2.48; O 103: 1.79 2.64 -1.97; Zn 47: 2.13 -2.60 1.37; Zn 61: 0.92 -0.34 3.43; Zn 15: -0.60 -3.27 -1.79; Zn 55: 3.41 0.12 2.00; Zn 32: 0.58 -1.09 -4.06; Zn 56: 4.30 -0.31 -0.64; Zn 20: -2.87 -2.72 0.43", "about_this_form": ["A wider search in r²SCAN has since found a lower form at this site and charge."], "nuclei": [{"nucleus": "²H of atom 149", "is": "an H on metal", "neighbours_(and_how_many_O_each_metal_has)": "Zn at 1.63 Å (3 O), Zn at 1.67 Å (3 O); nearest O at 2.76 and 2.80 Å", "C_Q_MHz": {"r²SCAN": 0.051, "LAK": 0.052, "HSE06": 0.052}, "η": {"r²SCAN": 0.85, "LAK": 0.83, "HSE06": 0.86}}, {"nucleus": "¹⁷O of atom 131", "is": "the most changed O within 4 Å", "neighbours_(and_how_many_O_each_metal_has)": "Zn at 1.92 Å (4 O), Zn at 1.93 Å (3 O), Zn at 2.00 Å (4 O), Zn at 2.03 Å (3 O)", "from_the_defect_Å": 2.46, "in_the_perfect_film": "Zn at 1.89 Å (3 O), Zn at 1.94 Å (4 O), Zn at 1.95 Å (5 O), Zn at 2.10 Å (4 O)", "moved_from_there_Å": 0.23, "in_the_perfect_film_in_r²SCAN": {"C_Q_MHz": -2.51, "η": 0.98}, "C_Q_MHz": {"r²SCAN": -2.0, "LAK": -1.96, "HSE06": -2.02}, "η": {"r²SCAN": 0.47, "LAK": 0.5, "HSE06": 0.44}}, {"nucleus": "⁶⁷Zn of atom 66", "is": "the nearest metal to an H on metal", "neighbours": "O at 1.88, 1.99 and 2.03 Å; H at 1.63 Å; nearest metal Zn at 2.65 Å", "from_the_defect_Å": 1.63, "in_the_perfect_film": "O at 1.90, 1.94, 2.01 and 2.04 Å; nearest metal Zn at 2.74 Å", "moved_from_there_Å": 0.16, "in_the_perfect_film_in_r²SCAN": {"C_Q_MHz": -18.9, "η": 0.1}, "C_Q_MHz": {"r²SCAN": -17.1, "LAK": -17.4, "HSE06": -18.2}, "η": {"r²SCAN": 0.08, "LAK": 0.09, "HSE06": 0.12}}], "other_atoms_within_4_Å": {"columns": "the atom (and its neighbours), its distance from the defect in Å, C_Q in MHz in the perfect film in r²SCAN, the same here in r²SCAN, LAK and HSE06, and η here in r²SCAN", "rows": ["Zn 45 (3 O and 1 H, was 4 O) 1.66 26.4 17.4 17.8 18.0 0.66", "Zn 21 (4 O, was 5 O) 2.71 -26.1 20.4 20.8 20.8 0.78", "Zn 30 (4 O, was 3 O) 2.74 55.2 -23.8 -23.9 -25.0 0.84", "O 74 (GaZn2) 2.80 -2.50 -3.23 -2.99 -3.39 0.81", "O 144 (Zn4) 2.81 4.72 4.92 4.55 5.09 0.06", "O 116 (Zn4) 2.86 2.85 -2.45 -2.35 -2.53 0.67", "O 87 (GaZn3) 2.90 2.47 2.34 2.17 2.47 0.21", "O 123 (Zn4) 2.94 2.09 2.00 1.89 2.10 0.85", "Ga 11 (4 O) 2.97 17.9 17.6 17.5 18.3 0.98", "O 101 (GaZn3) 3.11 2.51 2.05 -1.99 2.16 0.97", "O 111 (Zn3) 3.26 4.47 4.50 4.33 4.65 0.18", "Zn 16 (3 O) 3.33 45.0 42.9 43.5 43.8 0.80", "O 146 (GaZn3) 3.35 -2.04 -2.25 -2.07 -2.39 0.67", "O 103 (GaZn2) 3.45 4.69 4.84 4.62 4.97 0.65", "Zn 47 (4 O) 3.56 16.6 18.1 18.5 18.4 0.56", "Zn 61 (5 O) 3.57 -18.2 -18.2 -18.6 -19.1 0.65", "Zn 15 (4 O) 3.69 -21.1 -19.6 -19.8 -20.5 0.60", "Zn 55 (4 O) 3.85 15.3 -13.5 13.7 -14.1 0.98", "Zn 32 (3 O) 3.89 54.9 51.9 52.7 52.4 0.31", "Zn 56 (4 O) 3.97 -27.1 -27.9 -28.2 -29.2 0.59", "Zn 20 (4 O) 3.98 34.4 31.4 31.8 31.9 0.11"]}, "run_times": ["r²SCAN ground state, with core levels and field gradients, in VASP, 2 runs (150 atoms): 291 to 437 s each on 16 vCPUs (AMD EPYC, Intel Xeon).", "LAK ground state, with core levels and field gradients, in VASP (150 atoms): 576 s on 16 vCPUs (AMD EPYC).", "HSE06 ground state, with core levels and field gradients, in VASP (150 atoms): 2,596 s on 16 vCPUs (AMD EPYC)."]}